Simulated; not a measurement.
{"material": "amorphous SiO₂/largely crystalline HfO₂ with an oxide layer of 75% Ge and 25% Ce", "family": "dipole layers between amorphous silica and largely crystalline hafnia", "design": {"dopant": "Ge", "codopant": "Ce", "share": 25}, "added_cations_1e14_per_cm2": {"Ce": 1.81, "Ge": 5.44}, "method": "Learned potentials made this structure. NEP89 quenched the two films, and PET-MAD relaxed them, and then, with every mass set to 25 u, melted the middle of the stack at 5000 K, held it at 3200 K for 4.5 ps, cooled it to 1400 K in 9 ps and then to 100 K, and relaxed it. r²SCAN at 500 eV (PAW, Γ point, dipole correction) then relaxed it for up to 12 steps, towards 0.12 eV/Å. Atoms tagged 0 stayed where the potentials put them, and those tagged 2 moved as one body. The undoped stacks' and crystalline oxides' values were calculated beforehand in the DFT code, with the same PAW files. A threshold shift is the vacuum step of a blank, which is the same stack with a layer of HfO₂, less this stack's.", "check_against_measurements": "This method missed its check: for six elements, differences between mean shifts were 0.32 V off, where 0.25 was allowed and predicting no change gives 0.44. That supports a large change's direction, and not its size. The other quantities are unchecked. No measured shift was compared for Ce. No measured shift was compared for Ge.", "limits": "There is no silicon channel, gate metal or fixed charge, and the layer was put at the interface by hand. The potentials have no explicit long-range electrostatics. PET-MAD's energies favour large dipoles more than r²SCAN's do, so it probably exaggerates differences between layers. The slab's free faces can set its gap. The melt's height is fixed by an assumed volume for each oxide, which the added thickness mostly repeats.", "note": "This is one small glass. Its step scatters from glass to glass by 0.6 to 1.2 V, depending on the layer, so only the mean of many is a prediction. A state's shares are as the DFT code divides it among the atoms, and another division would give other shares.", "zero_of_the_shifts": "The blank only adds HfO₂ to HfO₂, which should shift nothing, yet its vacuum step lies 0.26 ± 0.05 V from that of the stack with no layer, for an unknown cause. So the zero of these shifts is unsure by about that much, and those from the blank were mostly more negative than the measured ones.", "threshold_shift_of_all_cells_V": {"mean": -0.281, "standard_error": 0.07, "cells": 121, "mean_from_the_stack_with_no_layer": -0.006}, "r2SCAN": {"vacuum_step_hafnia_less_silica_eV": -0.759, "slab_gap_eV": 1.02, "highest_filled_state_shares": {"O": 0.95, "Si": 0.0, "Hf": 0.05, "Ge": 0.0, "Ce": 0.0}, "lowest_empty_state_shares": {"O": 0.04, "Si": 0.0, "Hf": 0.0, "Ge": 0.0, "Ce": 0.96}, "threshold_shift_V": -0.217, "largest_force_left_eV_per_angstrom": 0.079, "dopants": {"Ce": {"effective_coordination_number": 4.18, "oxygen_bond_angstrom": 2.19, "share_of_its_oxygens_on_Si": 0.11, "share_of_its_oxygens_on_Hf": 0.67}, "Ge": {"effective_coordination_number": 3.96, "oxygen_bond_angstrom": 1.75, "share_of_its_oxygens_on_Si": 0.25, "share_of_its_oxygens_on_Hf": 0.45}}, "Si_O_Si_bridges": 44, "oxygens_on_one_Si": 8, "O_O_bonds": 0}, "structure_from_the_learned_potentials": {"cell_angstrom": [10.5, 10.5, 30.0], "elements": "O O O O O O Si O Si Si Si O O O O O Si Si Si O O O O O O Si Si Si O O O Si O O O O Si O O O O Si O O O O Si Si O O Si Si O O Si O O O O O Si Si Si Si O O O Si O O O Si O O Hf O O Hf O Hf O O O Hf O Hf O O O O Hf O Hf Hf Hf Hf O O O O O O Hf O O O Hf O Hf O O O O Hf O O Hf Hf O O O Hf O O Hf O Hf O O O Hf Hf O O O Hf Hf O O O O Hf O O Ge O O Ge Ce O O O O O O O O O O Ge Ge Ge Ce O O Ge O O", "tags": "101110011011010001010010011000100001011110010000100011110011111001010101211122122221221112212111211211222111121122221212211221122111221221112221111111111111111111111111", "positions_angstrom": [[8.006, 2.67, 10.062], [5.072, 6.774, 6.765], [4.797, 7.301, 10.142], [9.769, 2.968, 11.97], [1.603, 8.135, 12.081], [7.881, 7.636, 6.428], [1.552, 8.604, 6.771], [5.563, 9.644, 10.492], [4.2, 5.808, 10.033], [4.148, 9.952, 6.603], [8.195, 9.465, 11.446], [3.056, 5.805, 11.211], [2.979, 3.093, 6.672], [3.122, 2.3, 12.851], [3.766, 5.393, 8.495], [9.77, 1.144, 8.86], [4.413, 2.364, 6.904], [5.661, 10.44, 11.907], [8.202, 1.289, 9.264], [5.393, 4.84, 10.535], [1.189, 4.68, 8.254], [5.832, 3.13, 6.596], [0.454, 6.545, 15.179], [2.469, 7.542, 7.635], [9.342, 5.638, 5.707], [1.671, 6.598, 11.566], [3.092, 0.816, 12.231], [9.357, 4.074, 6.154], [6.7, 7.83, 8.62], [0.802, 9.751, 7.634], [0.947, 6.69, 10.137], [0.252, 5.694, 9.115], [4.373, 0.968, 6.056], [9.897, 6.681, 8.115], [2.63, 5.498, 6.172], [7.576, 8.043, 10.917], [3.447, 0.871, 9.057], [10.41, 1.88, 14.376], [0.733, 9.772, 10.142], [7.961, 2.502, 13.797], [7.781, 4.686, 11.647], [7.42, 2.819, 6.876], [1.883, 1.278, 8.874], [6.064, 6.536, 12.578], [0.444, 3.66, 6.066], [4.423, 2.023, 8.492], [1.805, 4.212, 6.798], [0.62, 0.262, 8.873], [7.059, 9.859, 12.572], [3.784, 10.035, 8.196], [9.432, 7.019, 6.575], [6.34, 7.835, 7.042], [4.311, 10.331, 12.803], [9.8, 4.72, 9.989], [6.147, 8.182, 10.076], [9.297, 6.401, 18.916], [8.34, 2.939, 5.468], [7.462, 1.465, 7.809], [6.919, 6.028, 15.393], [3.54, 0.798, 10.661], [6.243, 5.103, 11.894], [8.874, 3.768, 10.866], [10.314, 5.909, 13.861], [3.541, 6.37, 7.22], [8.438, 3.956, 7.552], [8.008, 10.5, 10.202], [2.795, 9.296, 5.898], [9.514, 2.94, 13.583], [5.598, 9.187, 6.478], [9.671, 9.435, 12.098], [0.24, 7.899, 6.031], [0.774, 9.491, 11.719], [7.725, 3.048, 22.514], [6.046, 3.727, 16.553], [7.308, 7.276, 14.001], [6.482, 8.009, 20.282], [7.724, 10.049, 22.515], [3.886, 1.294, 23.011], [8.913, 4.786, 20.944], [1.221, 6.543, 24.106], [7.768, 1.296, 24.471], [10.253, 6.545, 22.712], [10.252, 3.045, 22.714], [7.71, 3.205, 20.468], [2.516, 4.794, 24.482], [1.221, 3.043, 24.107], [0.878, 10.174, 18.504], [8.659, 1.253, 20.822], [1.028, 1.4, 20.31], [7.768, 4.796, 24.47], [6.476, 3.043, 24.101], [1.14, 8.274, 20.311], [9.138, 4.794, 22.999], [2.297, 3.056, 20.452], [5.028, 4.694, 19.281], [7.689, 9.807, 20.42], [0.075, 1.294, 24.527], [5.364, 2.0, 14.587], [7.566, 1.092, 16.332], [5.329, 1.293, 24.532], [5.907, 10.46, 19.848], [4.143, 6.562, 18.89], [1.222, 10.043, 24.107], [0.074, 4.795, 24.528], [2.475, 6.547, 22.525], [9.088, 3.065, 19.019], [10.132, 4.773, 18.36], [0.212, 2.175, 17.314], [4.669, 1.313, 19.054], [10.251, 10.043, 22.716], [3.626, 4.748, 20.875], [3.558, 1.291, 20.858], [4.999, 10.044, 22.719], [6.475, 6.542, 24.1], [2.516, 1.297, 24.484], [5.328, 8.292, 24.532], [4.968, 8.49, 19.075], [9.138, 1.294, 22.999], [3.547, 10.017, 18.816], [2.473, 3.048, 22.524], [7.726, 6.547, 22.514], [7.865, 6.492, 20.308], [2.258, 2.861, 15.556], [2.516, 8.296, 24.481], [3.888, 8.293, 23.01], [3.647, 8.417, 20.843], [7.809, 9.639, 16.72], [5.328, 4.793, 24.532], [7.768, 8.295, 24.469], [6.108, 2.771, 19.323], [2.195, 9.992, 20.304], [9.998, 1.22, 18.977], [0.074, 8.292, 24.529], [4.999, 3.043, 22.719], [1.018, 4.49, 19.989], [6.475, 10.042, 24.101], [9.139, 8.293, 22.999], [2.05, 8.091, 16.85], [8.89, 8.248, 20.928], [3.574, 3.139, 18.892], [5.0, 6.543, 22.718], [3.886, 4.793, 23.011], [2.473, 10.05, 22.525], [3.114, 5.678, 15.338], [1.828, 6.448, 16.249], [1.493, 0.09, 15.779], [6.018, 1.538, 11.772], [0.859, 9.393, 16.914], [2.175, 6.572, 20.163], [5.649, 4.036, 13.001], [9.719, 9.037, 16.492], [9.123, 6.87, 13.388], [8.59, 10.292, 18.676], [6.397, 4.915, 20.698], [8.91, 4.607, 16.77], [9.759, 4.423, 14.14], [4.853, 1.212, 17.098], [1.616, 0.166, 12.442], [7.241, 8.896, 14.994], [7.254, 5.041, 16.775], [6.103, 1.984, 16.232], [0.937, 1.736, 15.799], [3.518, 3.833, 14.323], [1.388, 5.573, 17.683], [0.981, 5.692, 12.712], [6.355, 2.432, 13.218], [6.296, 8.78, 17.643], [6.698, 5.637, 18.332]]}, "structure_after_r2SCAN": {"cell_angstrom": [10.5, 10.5, 30.0], "elements": "O O O O O O Si O Si Si Si O O O O O Si Si Si O O O O O O Si Si Si O O O Si O O O O Si O O O O Si O O O O Si Si O O Si Si O O Si O O O O O Si Si Si Si O O O Si O O O Si O O Hf O O Hf O Hf O O O Hf O Hf O O O O Hf O Hf Hf Hf Hf O O O O O O Hf O O O Hf O Hf O O O O Hf O O Hf Hf O O O Hf O O Hf O Hf O O O Hf Hf O O O Hf Hf O O O O Hf O O Ge O O Ge Ce O O O O O O O O O O Ge Ge Ge Ce O O Ge O O", "tags": "101110011011010001010010011000100001011110010000100011110011111001010101211122122221221112212111211211222111121122221212211221122111221221112221111111111111111111111111", "positions_angstrom": [[8.04, 2.664, 10.065], [5.072, 6.774, 6.765], [4.9, 7.17, 10.196], [9.746, 2.923, 12.048], [1.618, 8.12, 12.067], [7.881, 7.636, 6.428], [1.552, 8.604, 6.771], [5.578, 9.571, 10.518], [4.192, 5.731, 10.067], [4.148, 9.952, 6.603], [8.213, 9.429, 11.466], [3.007, 5.809, 11.182], [2.979, 3.093, 6.672], [3.204, 2.177, 13.017], [3.766, 5.393, 8.495], [9.77, 1.144, 8.86], [4.413, 2.364, 6.904], [5.697, 10.361, 11.938], [8.202, 1.289, 9.264], [5.274, 4.667, 10.642], [1.189, 4.68, 8.254], [5.832, 3.13, 6.596], [0.62, 6.496, 15.071], [2.469, 7.542, 7.635], [9.342, 5.638, 5.707], [1.628, 6.592, 11.53], [3.128, 0.759, 12.25], [9.357, 4.074, 6.154], [6.7, 7.83, 8.62], [0.802, 9.751, 7.634], [0.946, 6.734, 10.083], [0.252, 5.694, 9.115], [4.373, 0.968, 6.056], [9.897, 6.681, 8.115], [2.63, 5.498, 6.172], [7.612, 7.998, 10.931], [3.447, 0.871, 9.057], [10.399, 1.652, 14.44], [0.736, 9.779, 10.144], [8.005, 2.494, 13.949], [7.712, 4.577, 11.694], [7.42, 2.819, 6.876], [1.883, 1.278, 8.874], [5.994, 6.35, 12.669], [0.444, 3.66, 6.066], [4.423, 2.023, 8.492], [1.805, 4.212, 6.798], [0.62, 0.262, 8.873], [7.095, 9.807, 12.611], [3.784, 10.035, 8.196], [9.432, 7.019, 6.575], [6.34, 7.835, 7.042], [4.316, 10.228, 12.775], [9.806, 4.724, 10.04], [6.187, 8.119, 10.103], [9.062, 5.751, 19.034], [8.34, 2.939, 5.468], [7.462, 1.465, 7.809], [6.733, 5.679, 15.562], [3.556, 0.824, 10.668], [6.154, 4.908, 11.991], [8.882, 3.747, 10.923], [10.346, 5.766, 13.877], [3.541, 6.37, 7.22], [8.438, 3.956, 7.552], [8.023, 10.492, 10.223], [2.795, 9.296, 5.898], [9.584, 2.81, 13.681], [5.598, 9.187, 6.478], [9.693, 9.38, 12.109], [0.24, 7.899, 6.031], [0.789, 9.474, 11.718], [7.498, 2.506, 22.695], [5.81, 3.267, 16.506], [7.183, 6.937, 14.185], [6.3, 7.47, 20.405], [7.498, 9.507, 22.695], [3.66, 0.753, 23.192], [8.712, 4.243, 21.14], [0.994, 6.002, 24.287], [7.542, 0.755, 24.652], [10.026, 6.004, 22.893], [10.025, 2.503, 22.895], [7.521, 2.674, 20.646], [2.289, 4.252, 24.663], [0.994, 2.502, 24.288], [0.71, 9.729, 18.635], [8.47, 0.724, 20.993], [0.827, 0.889, 20.488], [7.541, 4.254, 24.65], [6.249, 2.501, 24.282], [0.955, 7.783, 20.43], [8.912, 4.253, 23.18], [2.102, 2.53, 20.614], [4.826, 4.166, 19.478], [7.493, 9.277, 20.597], [-0.152, 0.752, 24.708], [5.494, 1.54, 14.612], [7.528, 0.646, 16.561], [5.102, 0.751, 24.713], [5.717, 9.934, 19.997], [3.903, 6.04, 19.087], [0.995, 9.501, 24.288], [-0.152, 4.253, 24.709], [2.248, 6.006, 22.706], [8.881, 2.545, 19.178], [9.939, 4.177, 18.377], [0.04, 1.767, 17.461], [4.496, 0.793, 19.165], [10.024, 9.502, 22.896], [3.403, 4.212, 21.052], [3.374, 0.766, 20.996], [4.772, 9.502, 22.9], [6.248, 6.001, 24.281], [2.289, 0.755, 24.664], [5.101, 7.751, 24.713], [4.784, 7.966, 19.221], [8.912, 0.752, 23.18], [3.372, 9.513, 18.946], [2.247, 2.507, 22.704], [7.499, 6.006, 22.695], [7.698, 5.955, 20.485], [2.236, 2.306, 15.775], [2.289, 7.754, 24.662], [3.661, 7.752, 23.19], [3.447, 7.912, 20.996], [7.655, 9.151, 16.912], [5.102, 4.252, 24.713], [7.541, 7.754, 24.649], [5.924, 2.258, 19.471], [2.027, 9.493, 20.462], [9.808, 0.726, 19.148], [-0.153, 7.751, 24.71], [4.773, 2.502, 22.9], [0.862, 3.956, 20.011], [6.249, 9.501, 24.282], [8.912, 7.752, 23.179], [1.919, 7.644, 17.112], [8.689, 7.702, 21.088], [3.393, 2.61, 19.049], [4.773, 6.001, 22.898], [3.66, 4.252, 23.191], [2.247, 9.508, 22.706], [3.063, 5.23, 15.566], [1.718, 6.063, 16.35], [1.173, -0.378, 15.884], [6.066, 1.462, 11.822], [0.67, 8.907, 17.075], [1.973, 6.058, 20.361], [5.645, 3.836, 13.151], [9.535, 8.453, 16.713], [8.999, 6.575, 13.578], [8.414, 9.782, 18.858], [6.211, 4.39, 20.856], [8.629, 4.031, 16.836], [10.04, 4.23, 14.289], [4.771, 0.764, 17.18], [1.635, 0.149, 12.438], [7.091, 8.594, 15.101], [7.012, 4.585, 16.878], [6.061, 1.496, 16.329], [0.781, 1.322, 15.941], [3.653, 3.344, 14.786], [1.083, 5.042, 17.58], [0.821, 5.678, 12.572], [6.432, 2.263, 13.318], [6.118, 8.273, 17.777], [6.408, 5.1, 18.43]]}, "run_times": ["melt and quench of 2 cells with the learned potential PET-MAD, 64 runs (168 atoms): 2,099 to 6,248 s each on 4 vCPUs (AMD EPYC, Intel Xeon).", "r²SCAN relaxation, 127 runs (168 atoms): 336 to 10,335 s each on 16 vCPUs (AMD EPYC, Intel Xeon).", "HSE06 single point, 4 runs (168 atoms): 605 to 1,280 s each on 16 vCPUs (AMD EPYC, Intel Xeon)."]}